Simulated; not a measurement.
{"formula": "TiFeCuSn", "space_group": "F-43m", "property": "plasma frequency and Fermi velocity", "method": {"name": "r²SCAN", "program": "The DFT code and BoltzTraP2 26.3.1", "known_error": "In our tests on 28 metals, its plasma frequencies missed the measured ones by 13% in the median and were mostly too high, most of all in the magnets Fe and FeSn, at 1.7 and 2.6 times the measured."}, "notes": ["BoltzTraP2 interpolated the bands from 168 irreducible k-points. The sums over the Fermi surface are at 300 K, without spin–orbit coupling. The plasma frequency is Drude's, unscreened. All electrons are taken to have one mean free path λ, which isn't calculated. Correlations that make electrons heavier are left out.", "These are the figures of the magnetic order that is given, and can change much with that order.", "The remaining notes are on the crystal's structure and ground state.", "r²SCAN puts the magnetic metals Cr, Fe and Co too low in energy beside many of their compounds, so one that has been made can seem unstable, most of all where that element is among its competing phases.", "A non-collinear magnetic order, of which none was calculated, may be lower.", "r²SCAN can give a metal moments that are too large, or that the real one lacks, and can choose the wrong order."], "structure": {"cell": {"a": 6.185}, "sites": [["Ti", "4a", 0, 0, 0], ["Fe", "4c", 0.25, 0.25, 0.25], ["Cu", "4d", 0.75, 0.75, 0.75], ["Sn", "4b", 0.5, 0.5, 0.5]], "relaxed_in": "r²SCAN", "starting_structure": "a calculated one from the Open Quantum Materials Database"}, "values": {"plasma_frequency_eV": 3.69, "rms_fermi_velocity_1e5_m_per_s": 4.5, "resistivity_times_mean_free_path_1e-16_ohm_m2": 17.5}, "ground_state": {"method": "r²SCAN", "program": "dft", "energy_above_hull_meV_per_atom": 63, "magnetic_order": "antiferromagnetic"}, "notes_on_the_results": {"notes": ["On their own k-mesh, these sums have 0.38 states per eV and atom at the Fermi level."]}, "run_times": {"this_property": ["r²SCAN single point with band energies, 3 runs (8 atoms, 2,048 k-points, spin-polarised): from 31 s (bands at 320 k-points) to 47 s (bands at 168 k-points) on 16 vCPUs, summing to 1.8 min.", "BoltzTraP2, band interpolation and Boltzmann transport, 2 runs (8 atoms, 8 bands): 5 s (75 irreducible k-points) and 6 s (168 irreducible k-points) on 4 vCPUs (AMD EPYC).", "Together these used 30 vCPU-minutes."]}}